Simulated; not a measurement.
{"formula": "ZnTe", "space_group": "F-43m", "property": "sound speeds, the Debye temperature, and rough estimates of the thermal conductivity", "method": {"name": "Christoffel's equation for sound, starting from the crystal as relaxed in revTPSS", "program": "VASP 6.6.1", "run_in": "revTPSS", "by_quantity": ["Debye temperature, longitudinal speed of sound, transverse speed of sound: revTPSS, from the elastic constants"], "in_general": "The elastic constants, from strained cells in the ground state's own method, give the speeds and the Debye temperature. Cahill's model gives the conductivity of a glass, and Slack's formula a rough one for the crystal, with no scattering calculated and the anharmonicity guessed from Poisson's ratio. In our test on 51 measured crystals, with r²SCAN's elastic constants, Slack's was typically off by a factor of 2.6, either way. The ground state's own program gives the stresses. Our own scripts fit the elastic constants to them, and apply the published formulas."}, "structure": {"cell": {"a": 6.11}, "sites": [["Zn", "4a", 0, 0, 0], ["Te", "4c", 0.25, 0.25, 0.25]], "relaxed_in": "revTPSS", "starting_structure": "a measured one from the Crystallography Open Database"}, "values": {"longitudinal_sound_speed_of_a_polycrystal_in_km/s": 3.71, "shear_sound_speed_of_a_polycrystal_in_km/s": 2.03, "Debye_mean_of_the_sound_speeds_in_km/s": 2.24, "highest_sound_speed_in_any_direction_in_km/s": 3.95, "lowest_sound_speed_in_any_direction_in_km/s": 1.63, "acoustic_impedance_of_a_polycrystal_in_MRayl": 20.8, "Debye_temperature_from_the_elastic_constants_in_K": 218, "least_lattice_thermal_conductivity_at_300_K_by_Cahill's_model_in_W/(m_K)": 0.45, "lattice_thermal_conductivity_at_300_K_by_Slack's_formula_in_W/(m_K)": 7.0}, "notes_on_the_results": {"notes": ["Sound, from the elastic constants by VASP's revTPSS: in a polycrystal 3.71 km/s lengthwise and 2.03 in shear, from a bulk modulus of 46.6 GPa, a shear modulus of 23.1 GPa and a density of 5.62 g/cm³. Its acoustic impedance is 20.8 MRayl.", "The three waves' speeds in km/s are 3.44, 2.35 and 2.35 along a. Over all directions they range from 1.63 to 3.95.", "Debye temperature: 218 K, from a mean speed of 2.24 km/s, which is over the single crystal's directions and weights the slowest waves most.", "Cahill's model gives 0.45 W/(m K) at 300 K for the conductivity that its lattice would have as a glass, which is roughly the least that it could have.", "Slack's formula gives 7 W/(m K) at 300 K, for 2 atoms in the primitive cell and a Grüneisen parameter of 1.70, which is only guessed from Poisson's ratio, 0.29. No scattering of phonons was calculated."]}, "run_times": {"this_calculation": ["The learned potential PET-OMat, finite-difference Hessian to precondition DFT's relaxation, 2 runs (2 atoms): 10 s each on 4 vCPUs (AMD EPYC).", "VASP, revTPSS relaxation in a fixed cell for the elastic constants, 2 runs (2 atoms, 7×7×7 k-mesh): 54 s (2 steps) and 71 s (3 steps) on 4 vCPUs (Intel Xeon).", "Together these used 9.7 vCPU-minutes."]}}